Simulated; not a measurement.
{"fragment": "NH2", "formula": "H2N", "covered_by": "acac*, 3 in the cell, or 1.8 a nm²", "abbreviations": {"acac": "acetylacetonate, C5H7O2"}, "face": "Mo(321)", "about": "Part of a network of reactions for the thermal atomic layer deposition of Mo on itself. The slab was cut from the crystal at rev-vdW-DF2's lattice (a = 3.149 Å), and is 8.2 Å thick, with its lowest 45% of atoms held. It has narrow (110) terraces, between close-packed steps. In rev-vdW-DF2's tests of this slab with Cl, CO and an adatom, a finer k-mesh than the energies' moved an energy of adsorption by up to 0.02 eV (0.9%), a wider cell (where the site was the same) by 0.010 eV (0.5%), and more held layers by 0.007 eV (0.4%), where the percentages are of those energies' mean size.", "method": "Plane-wave PAW DFT in our DFT code. rev-vdW-DF2 made the structures and vibrations, from starts that learned potentials proposed, and r²SCAN+rVV10, optB88-vdW and RPBE are single points on those structures. optB88-vdW is close kin to rev-vdW-DF2, so their agreement shows little. RPBE has no dispersion, so it binds large fragments too weakly, to the slab and to each other. A star marks what is adsorbed. Energies are electronic, with no zero-point energy unless they say so. PET-MAD ran with D3 dispersion. The slab is Mo99, with its lowest 45 atoms held, in a cell of 1.67 nm² by 27.5 Å, with a dipole correction. Its k-mesh is 2×2 shifted for structures and 2×2 shifted for energies, which are extrapolated from a Gaussian smearing of 0.2 eV. Each energy had a search for lower electronic states. rev-vdW-DF2's also tested for a magnet, and the other methods have spin only where it found one. In a bond or a structure the slab's atoms are marked (s) and the layer's (l), and z is from the slab's highest atom under the layer alone. Atoms count as bonded within 1.22 times the sum of their covalent radii plus 0.1 Å, and hollows of different stacking aren't told apart. Wavenumbers are with the slab held still, so by the reduced mass the stretch of a bond to one of its atoms is too low, by up to about half where that atom is much the lighter. The layer is held still too, so the stretch of a heavy atom's bond to one of its light atoms can be several times too low. The layer's copies are spectators, and whatever the equation names is added to them. Every structure has that same count, which stay whole on the slab but are arranged anew, and its energy is taken against the layer alone, as its own search arranged it, which needn't be the lowest way. What is added can squeeze the spectators into the rest of a small cell, which can cost more than on a wide face at this coverage. Only a metal atom that is added, bare or in a complex, may bond to spectators, and not if one of its ligands is their like. Any other bond to one counts as another species, and so as another step. Whether such a layer would form, or last at a process's temperature, isn't tested here.", "the_layer_alone_in_rev-vdW-DF2": {"copies_by_their_bonds": {"C to 1 Mo; C to 2 Mo (×2); O to 2 Mo (×2)": 2, "O to 2 Mo (×2)": 1}}, "known_errors": ["Against 9 binding energies of H, O and small molecules on Ru, Rh and Ir, derived from measurements, the mean absolute error was 0.33 eV (29% of the mean size) in rev-vdW-DF2, 0.49 (43%) in r²SCAN+rVV10, 0.33 (29%) in optB88-vdW and 0.29 (25%) in RPBE. In rev-vdW-DF2, all of them were too strong. RPBE's error is mostly that of NH₃ and two alkanes, which it binds too weakly or not at all. In rev-vdW-DF2, 7 differences between them of over 0.2 eV (0.61 on average) were 25% off, and 100% had the right sign. So rev-vdW-DF2 missed our pass mark (0.2 eV and 25%, with differences under 50% off and 85% right in sign). Trends between faces are barely tested. No measured case had a halogen, a precursor or a large ligand, or was on Mo or a compound.", "That check is of clean faces. Among spectators only two values were checked, water's binding among O on Ru and CO's barrier to burning among O on Rh (with 0.44 of a layer, against the measured 0.5), and the mean absolute error was 0.18 eV (20% of the mean size) in rev-vdW-DF2, 0.33 (37%) in r²SCAN+rVV10, 0.18 (21%) in optB88-vdW and 0.27 (30%) in RPBE. These are too few for a pass.", "A lower arrangement may exist. A fragment that is no step's reactant has seldom had such a start.", "Of 161 random states and tops on covered faces, a search twice as long from another seed found one lower by over 0.1 eV for 29 (18%), by 1.12 eV at most, and only a higher one for 25. It found one for 1 of the 2 that had none.", "In 14 random cases with no spin in the narrower cells, VASP's r²SCAN+rVV10 gave the saddles' heights over their two ends within 0.008 eV of this program's on average (1.0% of their mean size), and 0.04 eV at worst."], "search": "The learned potential PET-MAD relaxed 65 starts, and then 32 changes to the lowest. Some were set aside, as a spectator broke up (11 starts); it bonded to a spectator (1 start). Another learned potential relaxed the lowest again. DFT relaxed 4 of the proposed structures.", "reaction": "NH3(g) → NH2* + 0.5 H2(g)", "its_energy_eV": {"covered": {"rev-vdW-DF2": -1.66, "r²SCAN+rVV10": -1.81, "optB88-vdW": -1.7, "RPBE": -1.12, "range": "0.69 eV, 44% of their mean size (0.15 eV without RPBE)", "signs": "agree"}, "clean": {"rev-vdW-DF2": -1.72, "r²SCAN+rVV10": -1.87, "optB88-vdW": -1.75, "RPBE": -1.31}}, "rise_from_the_clean_face_eV": {"rev-vdW-DF2": 0.06, "r²SCAN+rVV10": 0.05, "optB88-vdW": 0.05, "RPBE": 0.19, "range": "0.14 eV, of values near zero (0.01 eV without RPBE)", "signs": "agree"}, "in_rev-vdW-DF2": {"bonded": "N to 2 Mo", "bonded_on_the_clean_face": "N to 2 Mo", "bonds_to_the_slab_Å": {"N1–Mo(s)": [2.16, 2.17]}, "own_bonds_Å": {"N1–H2": 1.02, "N1–H3": 1.03}, "bader_charge_e": -0.53, "bader_charges_e": {"N1": -1.23, "H2": 0.35, "H3": 0.36}, "work_function_eV": {"the_layer_alone": 3.55, "with_it": 3.44}, "wavenumbers_cm-1": "116 304 464 536 641 657 1469 3338 3421", "to_the_nearest_spectators_Å": ["H2–H(l) 3.48", "H3–H(l) 3.95", "H2–H(l) 4.66"], "structure_Å": "N1 0.00 0.00 1.54; H2 0.35 -0.61 2.29; H3 -0.47 0.80 1.97; Mo(s) -1.10 -0.94 -0.07; Mo(s) 1.33 0.44 -0.10; H(l) 3.76 0.04 2.51; H(l) 1.18 4.38 2.32; H(l) 4.40 -2.89 2.59"}, "notes": ["Some of the clean face's values are from a cell of another width."], "run_times": ["a search for a fragment's layers with the learned potential PET-MAD (225 atoms): 10,186 s on 16 vCPUs (AMD EPYC).", "anneals by molecular dynamics, and relaxations with a learned potential, and not DFT (141 atoms): 88 s on one shared H100.", "relaxations with a learned potential, and not DFT, 2 runs (141 to 144 atoms): 3 to 5 s each on one shared H100.", "rev-vdW-DF2 relaxation of a slab in our DFT code, 9 runs (141 to 144 atoms): 235 to 1,389 s each on 16 vCPUs (AMD EPYC, Intel Xeon).", "rev-vdW-DF2 single point on a slab in our DFT code, with a search for lower electronic states, 4 runs (141 to 144 atoms): 96 to 926 s each on 16 vCPUs (AMD EPYC, Intel Xeon).", "a search for a fragment's poses with the learned potential PET-MAD (102 atoms): 93 s on 16 vCPUs (Intel Xeon).", "a search for a fragment's poses among spectators with the learned potential PET-MAD (144 atoms): 835 s on 16 vCPUs (Intel Xeon).", "r²SCAN+rVV10 single point on a slab in our DFT code, with a search for lower electronic states, 2 runs (141 to 144 atoms): 347 to 376 s each on 16 vCPUs (AMD EPYC).", "optB88-vdW single point on a slab in our DFT code, with a search for lower electronic states, 2 runs (141 to 144 atoms): 101 to 267 s each on 16 vCPUs (AMD EPYC).", "RPBE single point on a slab in our DFT code, with a search for lower electronic states, 2 runs (141 to 144 atoms): 74 to 176 s each on 16 vCPUs (AMD EPYC, Intel Xeon).", "rev-vdW-DF2 force constants of an adsorbate by finite differences in our DFT code (144 atoms): 686 s on 16 vCPUs (AMD EPYC)."]}